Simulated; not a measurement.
{"series": "A molecule parts over two of the surface's atoms (the proton's relay: none; the surface: GaN(0001), with three Cl for every four top Ga atoms; the site: 2; the cation's halogens: Cl; the atoms to which its halves are drawn: Ga and N)", "what_changes": "the etchant", "about": "These values are gathered from the members' own records, and the series may have further members that aren't given here. A pair of members is compared in the methods that have both. The methods disagree on it if two put it in opposite orders, each by more than any stated margin, and it's otherwise too close to tell if one is within that margin. Signs are counted likewise. A percentage is null where the mean size is within the margin. Agreement between methods doesn't show that they're right.", "quantities": [{"quantity": "the barrier from the lowest earlier minimum on the surface to the saddle, in eV", "methods_and_checks": ["Plane-wave PAW DFT on slabs in the DFT code, with no zero-point terms. A learned potential proposed the structures, r²SCAN+rVV10 converged them, and any other method is a single point on those. This sort of step hasn't been checked against measurements. Where 17 saddles from the same search were set against experiments, mostly for small molecules on silicon and metals, r²SCAN+rVV10's energy from the gas was off by 0.38 eV on average (70% of their mean size), and too low in 16. RPBE has no dispersion term, so can put a state that dispersion binds, as it does a large adsorbed molecule, far too high. The methods' agreement is therefore also counted without it."], "members": [{"member": "HCl", "note": "Its own record lists a doubt. Its path starts after some of the surface's atoms have changed their bonds, whose barrier wasn't calculated. In its path's product the new halogen lies nearer to a second cation, Ga92.", "r²SCAN+rVV10": 2.03, "HSE06-D3(BJ)": 2.05, "rev-vdW-DF2": 2.13, "RPBE": 2.98, "ωB97M-V": 2.25}, {"member": "HF", "note": "Its own record lists a doubt. Its path starts after some of the surface's atoms have changed their bonds, whose barrier wasn't calculated.", "r²SCAN+rVV10": 1.47, "HSE06-D3(BJ)": 1.49, "rev-vdW-DF2": 1.5, "RPBE": 1.58, "ωB97M-V": 1.56}], "agreement": {"margin": 0.03, "all methods but RPBE": {"on_each_member's_sign": {"agree": 2, "disagree": 0}, "on_each_pair's_order": {"agree": 1, "disagree": 0}}, "all methods": {"on_each_member's_sign": {"agree": 2, "disagree": 0}, "on_each_pair's_order": {"agree": 1, "disagree": 0}}, "HSE06-D3(BJ) against r²SCAN+rVV10": {"on_each_member's_sign": {"agree": 2, "disagree": 0}, "on_each_pair's_order": {"agree": 1, "disagree": 0}, "mean_difference": 0.02, "mean_absolute_difference_as_percent_of_the_mean_size": 1.1, "mean_absolute_difference_in_changes_between_members_as_percent_of_their_mean_size": 0.0}, "rev-vdW-DF2 against r²SCAN+rVV10": {"on_each_member's_sign": {"agree": 2, "disagree": 0}, "on_each_pair's_order": {"agree": 1, "disagree": 0}, "mean_difference": 0.065, "mean_absolute_difference_as_percent_of_the_mean_size": 3.7, "mean_absolute_difference_in_changes_between_members_as_percent_of_their_mean_size": 12.5}, "ωB97M-V against r²SCAN+rVV10": {"on_each_member's_sign": {"agree": 2, "disagree": 0}, "on_each_pair's_order": {"agree": 1, "disagree": 0}, "mean_difference": 0.155, "mean_absolute_difference_as_percent_of_the_mean_size": 8.9, "mean_absolute_difference_in_changes_between_members_as_percent_of_their_mean_size": 23.2}, "RPBE against r²SCAN+rVV10": {"on_each_member's_sign": {"agree": 2, "disagree": 0}, "on_each_pair's_order": {"agree": 1, "disagree": 0}, "mean_difference": 0.53, "mean_absolute_difference_as_percent_of_the_mean_size": 30.3, "mean_absolute_difference_in_changes_between_members_as_percent_of_their_mean_size": 150.0}}}, {"quantity": "the largest rise on the whole way from the reactants to the products, any desorption included, in eV", "methods_and_checks": ["Plane-wave PAW DFT on slabs in the DFT code, with no zero-point terms. A learned potential proposed the structures, r²SCAN+rVV10 converged them, and any other method is a single point on those. This sort of step hasn't been checked against measurements. Where 17 saddles from the same search were set against experiments, mostly for small molecules on silicon and metals, r²SCAN+rVV10's energy from the gas was off by 0.38 eV on average (70% of their mean size), and too low in 16. RPBE has no dispersion term, so can put a state that dispersion binds, as it does a large adsorbed molecule, far too high. The methods' agreement is therefore also counted without it."], "members": [{"member": "HCl", "note": "Its own record lists a doubt. Its path starts after some of the surface's atoms have changed their bonds, whose barrier wasn't calculated. In its path's product the new halogen lies nearer to a second cation, Ga92.", "r²SCAN+rVV10": 2.03, "HSE06-D3(BJ)": 2.05, "rev-vdW-DF2": 2.13, "RPBE": 3.03, "ωB97M-V": 2.25}, {"member": "HF", "note": "Its own record lists a doubt. Its path starts after some of the surface's atoms have changed their bonds, whose barrier wasn't calculated.", "r²SCAN+rVV10": 1.47, "HSE06-D3(BJ)": 1.49, "rev-vdW-DF2": 1.5, "RPBE": 1.81, "ωB97M-V": 1.56}], "agreement": {"margin": 0.03, "all methods but RPBE": {"on_each_member's_sign": {"agree": 2, "disagree": 0}, "on_each_pair's_order": {"agree": 1, "disagree": 0}}, "all methods": {"on_each_member's_sign": {"agree": 2, "disagree": 0}, "on_each_pair's_order": {"agree": 1, "disagree": 0}}, "HSE06-D3(BJ) against r²SCAN+rVV10": {"on_each_member's_sign": {"agree": 2, "disagree": 0}, "on_each_pair's_order": {"agree": 1, "disagree": 0}, "mean_difference": 0.02, "mean_absolute_difference_as_percent_of_the_mean_size": 1.1, "mean_absolute_difference_in_changes_between_members_as_percent_of_their_mean_size": 0.0}, "rev-vdW-DF2 against r²SCAN+rVV10": {"on_each_member's_sign": {"agree": 2, "disagree": 0}, "on_each_pair's_order": {"agree": 1, "disagree": 0}, "mean_difference": 0.065, "mean_absolute_difference_as_percent_of_the_mean_size": 3.7, "mean_absolute_difference_in_changes_between_members_as_percent_of_their_mean_size": 12.5}, "ωB97M-V against r²SCAN+rVV10": {"on_each_member's_sign": {"agree": 2, "disagree": 0}, "on_each_pair's_order": {"agree": 1, "disagree": 0}, "mean_difference": 0.155, "mean_absolute_difference_as_percent_of_the_mean_size": 8.9, "mean_absolute_difference_in_changes_between_members_as_percent_of_their_mean_size": 23.2}, "RPBE against r²SCAN+rVV10": {"on_each_member's_sign": {"agree": 2, "disagree": 0}, "on_each_pair's_order": {"agree": 1, "disagree": 0}, "mean_difference": 0.67, "mean_absolute_difference_as_percent_of_the_mean_size": 38.3, "mean_absolute_difference_in_changes_between_members_as_percent_of_their_mean_size": 117.9}}}, {"quantity": "the saddle's energy from the gas, in eV", "methods_and_checks": ["Plane-wave PAW DFT on slabs in the DFT code, with no zero-point terms. A learned potential proposed the structures, r²SCAN+rVV10 converged them, and any other method is a single point on those. This sort of step hasn't been checked against measurements. Where 17 saddles from the same search were set against experiments, mostly for small molecules on silicon and metals, r²SCAN+rVV10's energy from the gas was off by 0.38 eV on average (70% of their mean size), and too low in 16. RPBE has no dispersion term, so can put a state that dispersion binds, as it does a large adsorbed molecule, far too high. The methods' agreement is therefore also counted without it."], "members": [{"member": "HCl", "note": "Its own record lists a doubt. Its path starts after some of the surface's atoms have changed their bonds, whose barrier wasn't calculated. In its path's product the new halogen lies nearer to a second cation, Ga92.", "r²SCAN+rVV10": 1.83, "HSE06-D3(BJ)": 1.83, "rev-vdW-DF2": 1.95, "RPBE": 3.03, "ωB97M-V": 2.06}, {"member": "HF", "note": "Its own record lists a doubt. Its path starts after some of the surface's atoms have changed their bonds, whose barrier wasn't calculated.", "r²SCAN+rVV10": 0.94, "HSE06-D3(BJ)": 1.1, "rev-vdW-DF2": 1.22, "RPBE": 1.81, "ωB97M-V": 1.13}], "agreement": {"margin": 0.03, "all methods but RPBE": {"on_each_member's_sign": {"agree": 2, "disagree": 0}, "on_each_pair's_order": {"agree": 1, "disagree": 0}}, "all methods": {"on_each_member's_sign": {"agree": 2, "disagree": 0}, "on_each_pair's_order": {"agree": 1, "disagree": 0}}, "HSE06-D3(BJ) against r²SCAN+rVV10": {"on_each_member's_sign": {"agree": 2, "disagree": 0}, "on_each_pair's_order": {"agree": 1, "disagree": 0}, "mean_difference": 0.08, "mean_absolute_difference_as_percent_of_the_mean_size": 5.8, "mean_absolute_difference_in_changes_between_members_as_percent_of_their_mean_size": 18.0}, "rev-vdW-DF2 against r²SCAN+rVV10": {"on_each_member's_sign": {"agree": 2, "disagree": 0}, "on_each_pair's_order": {"agree": 1, "disagree": 0}, "mean_difference": 0.2, "mean_absolute_difference_as_percent_of_the_mean_size": 14.4, "mean_absolute_difference_in_changes_between_members_as_percent_of_their_mean_size": 18.0}, "ωB97M-V against r²SCAN+rVV10": {"on_each_member's_sign": {"agree": 2, "disagree": 0}, "on_each_pair's_order": {"agree": 1, "disagree": 0}, "mean_difference": 0.21, "mean_absolute_difference_as_percent_of_the_mean_size": 15.2, "mean_absolute_difference_in_changes_between_members_as_percent_of_their_mean_size": 4.5}, "RPBE against r²SCAN+rVV10": {"on_each_member's_sign": {"agree": 2, "disagree": 0}, "on_each_pair's_order": {"agree": 1, "disagree": 0}, "mean_difference": 1.03, "mean_absolute_difference_as_percent_of_the_mean_size": 74.7, "mean_absolute_difference_in_changes_between_members_as_percent_of_their_mean_size": 37.1}}}, {"quantity": "the adsorption energy, in eV", "methods_and_checks": ["Plane-wave PAW DFT on slabs in the DFT code, with no zero-point terms. A learned potential proposed the structures, r²SCAN+rVV10 converged them, and any other method is a single point on those. This sort of step hasn't been checked against measurements. Where 17 saddles from the same search were set against experiments, mostly for small molecules on silicon and metals, r²SCAN+rVV10's energy from the gas was off by 0.38 eV on average (70% of their mean size), and too low in 16. RPBE has no dispersion term, so can put a state that dispersion binds, as it does a large adsorbed molecule, far too high. The methods' agreement is therefore also counted without it."], "members": [{"member": "HCl", "note": "Its own record lists a doubt. Its path starts after some of the surface's atoms have changed their bonds, whose barrier wasn't calculated. In its path's product the new halogen lies nearer to a second cation, Ga92.", "r²SCAN+rVV10": -0.2, "HSE06-D3(BJ)": -0.22, "rev-vdW-DF2": -0.18, "RPBE": 0.05, "ωB97M-V": -0.2}, {"member": "HF", "note": "Its own record lists a doubt. Its path starts after some of the surface's atoms have changed their bonds, whose barrier wasn't calculated.", "r²SCAN+rVV10": -0.53, "HSE06-D3(BJ)": -0.39, "rev-vdW-DF2": -0.28, "RPBE": 0.24, "ωB97M-V": -0.43}], "agreement": {"margin": 0.03, "all methods but RPBE": {"on_each_member's_sign": {"agree": 2, "disagree": 0}, "on_each_pair's_order": {"agree": 1, "disagree": 0}}, "all methods": {"on_each_member's_sign": {"agree": 0, "disagree": 2}, "on_each_pair's_order": {"agree": 0, "disagree": 1}}, "HSE06-D3(BJ) against r²SCAN+rVV10": {"on_each_member's_sign": {"agree": 2, "disagree": 0}, "on_each_pair's_order": {"agree": 1, "disagree": 0}, "mean_difference": 0.06, "mean_absolute_difference_as_percent_of_the_mean_size": 21.9, "mean_absolute_difference_in_changes_between_members_as_percent_of_their_mean_size": 48.5}, "rev-vdW-DF2 against r²SCAN+rVV10": {"on_each_member's_sign": {"agree": 2, "disagree": 0}, "on_each_pair's_order": {"agree": 1, "disagree": 0}, "mean_difference": 0.135, "mean_absolute_difference_as_percent_of_the_mean_size": 37.0, "mean_absolute_difference_in_changes_between_members_as_percent_of_their_mean_size": 69.7}, "ωB97M-V against r²SCAN+rVV10": {"on_each_member's_sign": {"agree": 2, "disagree": 0}, "on_each_pair's_order": {"agree": 1, "disagree": 0}, "mean_difference": 0.05, "mean_absolute_difference_as_percent_of_the_mean_size": 13.7, "mean_absolute_difference_in_changes_between_members_as_percent_of_their_mean_size": 30.3}, "RPBE against r²SCAN+rVV10": {"on_each_member's_sign": {"agree": 0, "disagree": 2}, "on_each_pair's_order": {"agree": 0, "disagree": 1}, "mean_difference": 0.51, "mean_absolute_difference_as_percent_of_the_mean_size": 139.7, "mean_absolute_difference_in_changes_between_members_as_percent_of_their_mean_size": 157.6}}}, {"quantity": "the reaction energy, in eV", "methods_and_checks": ["Plane-wave PAW DFT on slabs in the DFT code, with no zero-point terms. A learned potential proposed the structures, r²SCAN+rVV10 converged them, and any other method is a single point on those. This sort of step hasn't been checked against measurements. Where 17 saddles from the same search were set against experiments, mostly for small molecules on silicon and metals, r²SCAN+rVV10's energy from the gas was off by 0.38 eV on average (70% of their mean size), and too low in 16. RPBE has no dispersion term, so can put a state that dispersion binds, as it does a large adsorbed molecule, far too high. The methods' agreement is therefore also counted without it."], "members": [{"member": "HCl", "note": "Its own record lists a doubt. Its path starts after some of the surface's atoms have changed their bonds, whose barrier wasn't calculated. In its path's product the new halogen lies nearer to a second cation, Ga92. Its path ends as *GaCl–Cl + H (on 1 N), where Cl115 is shared with Ga92 and Ga95.", "r²SCAN+rVV10": 0.77, "HSE06-D3(BJ)": 0.77, "rev-vdW-DF2": 0.97, "RPBE": 2.03, "ωB97M-V": 0.93}, {"member": "HF", "note": "Its own record lists a doubt. Its path starts after some of the surface's atoms have changed their bonds, whose barrier wasn't calculated. Its path ends as *GaCl–F + H (on 1 N). It's to the lowest product found, which is at another bond or site than the path. The path's own is +0.37 eV in r²SCAN+rVV10. The lowest product also has Ga87–Cl113 formed, and N78–Ga91 and Ga92–Cl109 parted, which its energy includes. r²SCAN+rVV10 chose that product, and in RPBE the record's other one is lower. The lowest product found is another form of *GaCl–F + H (on 1 N). ", "r²SCAN+rVV10": 0.31, "HSE06-D3(BJ)": 0.53, "rev-vdW-DF2": 0.63, "RPBE": 1.27, "ωB97M-V": 0.4}], "agreement": {"margin": 0.03, "all methods but RPBE": {"on_each_member's_sign": {"agree": 2, "disagree": 0}, "on_each_pair's_order": {"agree": 1, "disagree": 0}}, "all methods": {"on_each_member's_sign": {"agree": 2, "disagree": 0}, "on_each_pair's_order": {"agree": 1, "disagree": 0}}, "HSE06-D3(BJ) against r²SCAN+rVV10": {"on_each_member's_sign": {"agree": 2, "disagree": 0}, "on_each_pair's_order": {"agree": 1, "disagree": 0}, "mean_difference": 0.11, "mean_absolute_difference_as_percent_of_the_mean_size": 20.4, "mean_absolute_difference_in_changes_between_members_as_percent_of_their_mean_size": 47.8}, "rev-vdW-DF2 against r²SCAN+rVV10": {"on_each_member's_sign": {"agree": 2, "disagree": 0}, "on_each_pair's_order": {"agree": 1, "disagree": 0}, "mean_difference": 0.26, "mean_absolute_difference_as_percent_of_the_mean_size": 48.1, "mean_absolute_difference_in_changes_between_members_as_percent_of_their_mean_size": 26.1}, "ωB97M-V against r²SCAN+rVV10": {"on_each_member's_sign": {"agree": 2, "disagree": 0}, "on_each_pair's_order": {"agree": 1, "disagree": 0}, "mean_difference": 0.125, "mean_absolute_difference_as_percent_of_the_mean_size": 23.1, "mean_absolute_difference_in_changes_between_members_as_percent_of_their_mean_size": 15.2}, "RPBE against r²SCAN+rVV10": {"on_each_member's_sign": {"agree": 2, "disagree": 0}, "on_each_pair's_order": {"agree": 1, "disagree": 0}, "mean_difference": 1.11, "mean_absolute_difference_as_percent_of_the_mean_size": 205.6, "mean_absolute_difference_in_changes_between_members_as_percent_of_their_mean_size": 65.2}}}]}